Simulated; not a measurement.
{"formula": "GeSe2", "space_group": "I-42d", "property": "point defect", "of": {"defect": "Se vacancy"}, "method": {"name": "DD-RSH-CAM supercell at one k-point, with the atoms relaxed from where r²SCAN+rVV10 left them after a search in PBEsol, and corrected for its size, with r²SCAN+rVV10's changes of energy in a larger supercell of 96 atoms", "program": "VASP 6.6.1, with our DFT code for the band gap and the permittivities, and pydefect 0.10.1 for the correction", "known_error": "Seven anion vacancies' levels were 0.2 eV from measured ones on average; those tests had no larger supercell and no relaxation in the hybrid."}, "notes": ["Charges from +2 to −2 were calculated, in a supercell of 48 atoms whose images lie 11.6 Å apart. There, at one mean-value k-point, away from Γ, VASP relaxed 14 defect structures with PBEsol, and then, with r²SCAN+rVV10, the best at each charge that the defect held. A relaxation stops, often at its first step in the second functional, once it is predicted to gain under 4 meV more in the first or 8 meV in the second, and that gain is counted. One that runs out of steps may have up to 50 meV left. The size correction (after Kumagai and Oba) uses a static permittivity of 9.4 to 10.5 by axis.", "Only the nearest neighbours are listed, so longer bonds may be left out.", "The remaining notes are on the crystal's structure and ground state.", "The gap in r²SCAN+rVV10 is typically 20 to 30% too narrow, by our tests."], "caution": "Some of these results are doubtful; see the notes after them.", "structure": {"cell": {"a": 5.796, "c": 9.631}, "sites": [["Ge", "4a", 0, 0, 0], ["Se", "8d", 0.2475, 0.25, 0.125]], "relaxed_in": "r²SCAN+rVV10", "starting_structure": "a calculated one from the Materials Project"}, "values": {"host_band_gap_eV": 3.0, "stable_charges": [2, 0, -1, -2], "transition_levels": [{"charges": "+2/0", "above_valence_band_eV": 0.62, "below_conduction_band_eV": 2.38}, {"charges": "0/-1", "above_valence_band_eV": 1.9, "below_conduction_band_eV": 1.1}, {"charges": "-1/-2", "above_valence_band_eV": 1.98, "below_conduction_band_eV": 1.02}], "capture_of_a_carrier": {"charge_before": -1, "captures": "hole", "zero_phonon_line_eV": 1.9, "relaxation_energy_eV": 0.53, "mean_phonon_energy_meV": 17, "huang_rhys_factor": 30.5, "classical_barrier_to_nonradiative_capture_eV": 0.89, "emission_peak_if_radiative_eV": 1.37, "emission_width_at_300_K_eV": 0.4}}, "ground_state": {"method": "r²SCAN+rVV10", "program": "our DFT code", "energy_above_hull_meV_per_atom": 0, "magnetic_order": "none"}, "notes_on_the_results": {"notes": ["VASP then relaxed the perfect cell and five of the defect's structures in DD-RSH-CAM, on the same lattice but without dispersion forces. The perfect cell's atoms moved by up to 0.05 Å, which gained 0.39 eV, and the defect's structures were given the same moves beforehand. The valence-band top is the perfect cell's highest level, moved by r²SCAN's step from its k-point to the true top. The gap of 3.00 eV is DD-RSH-CAM's by our DFT code on r²SCAN's structure, plus the 0.25 eV by which relaxing widened it at the cell's k-point. DD-RSH-CAM's share of exact exchange falls from 100% at short range to 14% at long range, which is the inverse of the crystal's electronic permittivity, and is half way between at 0.4 Å.", "With r²SCAN+rVV10, VASP also relaxed the states that are stable or nearly so in a larger supercell, of 96 atoms whose images lie 15.1 Å apart, and corrected them likewise. That changed their energies by +0.12 eV at +2, +0.13 eV at +1, −0.04 eV at 0, −0.01 eV at −1 and −0.09 eV at −2. DD-RSH-CAM wasn't run in that cell, and its energies at those charges are given the same changes.", "As the Fermi level rises through the gap, the defect's charge goes from +2 to 0, then −1, then −2. (+2/0) lies 0.62 eV above the valence-band top and 2.38 eV below the conduction-band bottom. It takes more than one electron at once (negative U), and there the charge +1 lies 0.58 eV higher. (0/−1) lies 1.90 eV above the valence-band top and 1.10 eV below the conduction-band bottom. (−1/−2) lies 1.98 eV above the valence-band top and 1.02 eV below the conduction-band bottom.", "Counting from the valence-band top, the study from r²SCAN+rVV10's energies, in HSE06's gap of 2.4 eV, has (+2/0) at 0.17 eV; (0/−1) at 1.37 eV; (−1/−2) at 1.55 eV. That puts (+2/0) 2.20 eV, (0/−1) 1.00 eV and (−1/−2) 0.82 eV below HSE06's conduction-band bottom.", "At a charge of +2, one Ge atom nearby moves 1.4 Å away from the site, and then has 4 Se at 2.30 to 2.74 Å, while one other Ge atom moves 1.3 Å away from the site. At a charge of 0, its 2 nearest Ge (at first 2.34 Å away) move about 0.35 Å inwards. At a charge of −1, with one unpaired electron and 67% of the atoms' spin on two Ge and two Se, its 2 nearest Ge (at first 2.34 Å away) move about 0.35 Å inwards. At a charge of −2, its 2 nearest Ge (at first 2.34 Å away) move about 0.4 Å inwards.", "The defect's own relaxation in DD-RSH-CAM gained 0.04 eV at +2, 0.04 eV at +1, 0.02 eV at 0, 0.01 eV at −1 and 0.02 eV at −2.", "At a charge of −1 the defect can capture a hole from the valence-band top, which frees 1.90 eV. The atoms then move, by 7.9 amu^½ Å in mass-weighted distance, and give 0.53 eV to phonons, so the emission peaks at 1.37 eV. Of that relaxation, 0.07 eV is the correction for the cell's size, mostly for the ions' polarisation beyond it. The motion and its forces are only those within the cell. By the forces that set off that motion, the phonons' mean energy is 17 meV, and so the Huang–Rhys factor is 31. That makes the band 0.22 eV wide at half its height in the cold, and 0.40 eV at 300 K. The two states' parabolas cross 0.89 eV up, which is the classical barrier to capture without light. Any error in DD-RSH-CAM's gap passes into these energies. Stiff modes rule the phonons' mean energy, so the Huang–Rhys factor is a lower bound. This hybrid's light wasn't checked against measurement.", "The charge −1 is stable by only 0.04 eV, which is within this method's error, so it may not be stable at all."]}, "run_times": {"this_property": ["Our DFT code, r²SCAN DFPT permittivity and Born charges with their ground state (6 atoms, 5×5×5 k-mesh, 5×5×5 k-mesh for the density and further k-points of its own for the field's response): 29 s on 4 vCPUs (Intel Xeon 6975P-C).", "Our DFT code, RPA@r²SCAN dielectric matrix at one q-point with its ground state (6 atoms, 4 k-points, 675 empty bands, 150 eV screening cutoff): 9 s on 16 vCPUs (AMD EPYC).", "Our DFT code, DD-RSH-CAM single point (6 atoms, 75 k-points): 24 s on 16 vCPUs (AMD EPYC).", "Our DFT code, DD-RSH-CAM's screened stand-in single point with band energies (6 atoms, 75 k-points, bands at 8 k-points): 59 s on 16 vCPUs (AMD EPYC).", "Our DFT code, r²SCAN single point, 2 runs (6 atoms): 5 s (75 k-points) and 11 s (245 k-points) on 4 vCPUs (Intel Xeon 6975P-C).", "Our DFT code, r²SCAN single point with band energies, 3 runs (6 atoms): from 4 s (5×5×5 k-mesh, bands at 4 k-points) to 8 s (75 k-points, bands at 29 k-points) on 4 vCPUs, summing to 18 s.", "Our DFT code, HSE06 single point with band energies (6 atoms, 75 k-points, bands at 8 k-points): 40 s on 16 vCPUs (AMD EPYC).", "Our DFT code, r²SCAN DFPT Γ-point phonons, permittivity and Born charges with their ground state (6 atoms, 5×5×5 k-mesh, 5×5×5 k-mesh for the density and further k-points of its own for the field's response): 64 s on 4 vCPUs (Intel Xeon 6975P-C).", "pydefect, finite-size charge corrections, 23 runs: 2 to 4 s each on 4 vCPUs, summing to 55 s.", "Its runs, timed or not, include those on the perfect crystal, and the semilocal search for the defect's structures."]}}